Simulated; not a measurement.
{"formula": "Ta2WTe4Se2", "space_group": "P3m1", "property": "plasma frequency and Fermi velocity", "method": {"name": "r²SCAN+rVV10", "program": "The DFT code and BoltzTraP2 26.3.1", "known_error": "In our tests on 28 metals, its plasma frequencies missed the measured ones by 13% in the median and were mostly too high, most of all in the magnets Fe and FeSn, at 1.7 and 2.6 times the measured."}, "notes": ["BoltzTraP2 interpolated the bands from 4918 irreducible k-points. The sums over the Fermi surface are at 300 K, without spin–orbit coupling. The plasma frequency is Drude's, unscreened. All electrons are taken to have one mean free path λ, which isn't calculated. Correlations that make electrons heavier are left out.", "These are the figures of the magnetic order that is given, and can change much with that order.", "The remaining notes are on the crystal's structure and ground state.", "The magnetic orders were compared without spin–orbit coupling, which is strong on Ta, and can change which is lowest.", "r²SCAN+rVV10 can give a metal moments that are too large, or that the real one lacks, and can choose the wrong order."], "caution": "Some of these results are doubtful; see the notes after them.", "values": {"plasma_frequency_eV": 1.81, "rms_fermi_velocity_1e5_m_per_s": 3.42, "resistivity_times_mean_free_path_1e-16_ohm_m2": 56.8, "lowest_plasma_frequency_eV": 0.17, "highest_plasma_frequency_eV": 2.21, "resistivity_times_mean_free_path_along_best_axis_1e-16_ohm_m2": 38.3, "resistivity_times_mean_free_path_along_worst_axis_1e-16_ohm_m2": null, "spin_polarisation_of_current_percent": 0}, "structure": {"cell": {"a": 3.54, "c": 21.415}, "sites": [["Ta", "1a", 0, 0, 0], ["Ta", "1b", "1/3", "2/3", 0.3352], ["W", "1a", 0, 0, 0.6524], ["Te", "1a", 0, 0, 0.2478], ["Te", "1a", 0, 0, 0.4229], ["Te", "1b", "1/3", "2/3", 0.0874], ["Te", "1b", "1/3", "2/3", 0.9123], ["Se", "1b", "1/3", "2/3", 0.5782], ["Se", "1b", "1/3", "2/3", 0.7266]], "relaxed_in": "r²SCAN+rVV10", "starting_structure": "a calculated one from the Alexandria database"}, "ground_state": {"method": "r²SCAN+rVV10", "program": "dft", "energy_above_hull_meV_per_atom": 105, "magnetic_order": "ferrimagnetic", "kind_of_order_is_decided_in_this_method": false}, "notes_on_the_results": {"notes": ["The plasma frequency is 2.21 eV in the ab plane and 0.17 along c, with a root mean square of 1.81.", "The resistivity times λ is 38.3 × 10⁻¹⁶ Ω m² in the ab plane and 1700 along c, with a harmonic mean of 56.8. A product of over 999 isn't given as a value, since it is only rough, and the k-mesh's noise can make it far too low.", "The mean plasma frequency is 1.28 eV for the spin of the positive moments and 1.28 eV for the spin of the negative moments, which add in squares. In these sums the two spins have 0.14 and 0.13 states per eV and atom, with root-mean-square velocities of 3.34 and 3.51 × 10⁵ m/s. With one relaxation time, the current's spin polarisation is 0%.", "A plasma frequency under 0.2 eV may be mostly the k-mesh's noise.", "The remaining notes are on the crystal's structure and ground state.", "The magnetic order is undecided, since the lowest states are too close to rank with confidence. Its opposed Ta moments are equal, as in an antiferromagnet, and it counts as ferrimagnetic only because no symmetry relates their sites.", "Spin–orbit coupling takes the ground state's density of states at the Fermi level from 0.28 to 0.53 per eV per atom. So large a change may come from a sharp peak, and is then unreliable.", "Spin–orbit coupling takes the ground state's largest spin moment from 0.39 to 0.24 μB."]}, "run_times": {"this_property": ["r²SCAN+rVV10 single point with band energies, 18 runs (9 atoms, 450 k-points, spin-polarised): from 21 s (bands at 91 k-points) to 2.5 min (bands at 819 k-points) on 16 vCPUs, summing to 27 min.", "BoltzTraP2, band interpolation and Boltzmann transport, 5 runs (9 atoms, 14 bands): from 4 s (91 irreducible k-points) to 28 s (2,083 irreducible k-points) on 4 vCPUs (Intel Xeon), summing to 48 s.", "BoltzTraP2, band interpolation and Boltzmann transport (9 atoms, 14 bands, 4,918 irreducible k-points): 1.9 min on 32 vCPUs (Intel Xeon).", "Together these used 8.3 vCPU-hours."]}}